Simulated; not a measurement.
{"formula": "TiBr4", "space_group": "Pa-3", "property": "a calculation that gave no result", "of": "relaxed structure and ground state", "method": {"name": "AM05", "program": "VASP 6.6.1", "in_general": "The crystal is relaxed with density functional theory in VASP, a plane-wave PAW code, using AM05, a GGA functional, with spin. DFT starts from a learned potential's guess (PET-MAD or PET-OMat) where that lies near the starting structure, and from the starting structure too where the guess goes far. A few collinear magnetic orders are tried wherever a moment survives, and the relaxation keeps the starting symmetry unless such an order lowers it. All this is at 0 K, for perfectly ordered crystals, without zero-point energy, spin–orbit coupling, a Hubbard U or long-range dispersion forces. VASP gives the energies, forces and stresses, and our own optimiser moves the atoms and the cell, with the stress corrected for the finite cutoff."}, "notes": ["Its times may leave out other runs that it had begun."], "structure": {"relaxed_in": null, "starting_structure": "a measured one from the Crystallography Open Database", "before_relaxation": {"space_group": "Pa-3", "cell": {"a": 11.258}, "sites": [["Ti", "8c", 0.1311, 0.1311, 0.1311], ["Br", "8c", 0.248, 0.248, 0.248], ["Br", "24d", 0.0094, 0.2482, 0.0165]]}}, "notes_on_the_results": {"notes": ["It was stopped before it finished."]}, "run_times": {"this_calculation": ["The learned potential PET-MAD, first guess at the structure, which DFT may not use (40 atoms): 17 s on 4 vCPUs (AMD EPYC).", "VASP, AM05 single point (40 atoms, 4 k-points, spin-polarised, light settings): 3.9 min on 32 vCPUs (AMD EPYC).", "The learned potential PET-OMat, finite-difference Hessian to precondition DFT's relaxation, 2 runs (40 atoms): 10 s each on 4 vCPUs.", "VASP, AM05 relaxation, unconverged (40 atoms, 4 k-points, 26 steps): 4.4 h on 32 vCPUs (AMD EPYC).", "VASP, AM05 relaxation, unfinished (40 atoms, 4 k-points): 10 h on 32 vCPUs (AMD EPYC).", "Together these used 463 vCPU-hours."]}}